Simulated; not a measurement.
{"subject": "Segregation of B as an interstitial to the coincidence interface of C54 TiSi2(001) with Ti-terminated TiN(111)", "series": ["Guests as interstitials at the coincidence interface of C54 TiSi2(001) with Ti-terminated TiN(111), in which the guest changes", "B as an interstitial at the interfaces of TiSi2 (C54), in which the other material or the faces that meet changes"], "method": "Plane-wave PAW r²SCAN, at a cutoff of 510 eV, with no spin–orbit coupling, zero-point energy or entropy. The periodic cell has 259 sites and one guest for every 1.38 nm² of the interface, 12.6 Å from its images. Its size is fixed, and its second interface, whose atoms are held, is 13.0 Å away across the TiSi2. The learned potential PET-MAD proposed forms at the interface from 66 starts. r²SCAN relaxed 6 of those forms, mostly the likeliest to be lowest. The perfect crystal, in a cell of 96 sites, was searched likewise. Throughout, the perfect crystal included, the guest is an added atom. It may prefer another sort of site, which isn't compared here. A guest beside a vacancy wasn't tried, and a large one may lie lower there. Nor was it tried on the sites of the TiN or inside that, where it may lie lower. Relaxations ran to 0.015 eV/Å, looser than the program's default, on 4 k-points with a Gaussian smearing of 0.25 eV. Each energy is a single point on 19 k-points, at a smearing of 0.15 eV, with a search for lower electronic states, extrapolated to no smearing. In those the program solves a few k-points and interpolates to the rest, which isn't its default, and the search's trials take a coarser mesh. The other cells' meshes are about as dense. The other methods are such single points on r²SCAN's lowest structures, scaled to their own volume of TiSi2: PBEsol (480 eV, lengths × 0.996) and RPBE (480 eV, lengths × 1.0114). Neighbours are an element's atoms up to 1.25 times as far as its nearest. A Bader charge is left out where the program warned that the basins are ill-defined. A segregation energy is a form's energy less that of the guest's lowest form in the perfect crystal, so a negative one means that the interface binds it. Whether the guest would dissolve or precipitate isn't tested.", "known_errors": "In our tests on 6 cases at interfaces, twice the area moved the lowest segregation energy by 0.04 eV on average (8% of the mean size, and at most 0.11 eV), and the change in the work of separation by 0.07 eV on average (8% of the mean size, and at most 0.18 eV). Harder searches on other potentials found a form over 0.05 eV lower, in the bulk or at the interface, in none of 20 random cases, and on the faces in 4 of 20. None of those tests had a compound wire or SiO2. An added guest in a conducting compound has many forms. ", "lab_check": "Too few measurements could be compared to pass or fail our segregation energies at interfaces. Against the only one, a loosely measured enthalpy at Al's interface with Al₂O₃, r²SCAN bound the guest too weakly, by 57% of the measured size.", "clean_interface": {"method": "r²SCAN", "surface_cells_of_wire_and_partner": [7, 19], "angle_between_their_shortest_lattice_vectors_deg": 4.2, "wire_strain_percent": 0, "partner_principal_strains_percent": [-3.1, -3.6], "wire_thickness_A": 13.0, "partner_thickness_A": 9.7, "wire_atoms_in_a_full_layer": 21, "wire_atoms_added_at_the_interface": 0, "wires_outer_layers": [{"atoms": 21, "spacing_from_the_partners_first_layer_A": 2.31}], "pairs_across_the_interface": {"Si-N": {"shortest_A": 3.43}, "Si-Ti": {"shortest_A": 2.47, "within_3.25_A": {"pairs_per_nm2": 26.2, "mean_A": 2.76}}, "Ti-N": {"shortest_A": 3.65}, "Ti-Ti": {"shortest_A": 2.58, "within_3.84_A": {"pairs_per_nm2": 21.8, "mean_A": 3.21}}}, "work_of_separation_J_m2": 3.96, "work_of_parting_one_layer_within_the_wire_J_m2": 2.94, "doubts": ["Some of these results are doubtful; see the notes after them."], "found_by": "learned potentials' searches over translations and the number of the wire's formula units, with the lowest forms relaxed in r²SCAN. The orientation and termination were chosen, and the interface was kept sharp.", "notes_on_the_results": {"doubts": ["It has an electronic state 0.27 eV a cell below the one in which it was relaxed."]}}, "doubts": ["Some of these results are doubtful; see the notes after them."], "in_the_perfect_crystal": [{"form": "interstitial", "r²SCAN": {"nearest_site_of_the_clean_cell_A": 1.68, "guest_to_neighbours_A": {"Si": [2.0, 2.0, 2.03, 2.03], "Ti": [2.49, 2.49, 2.62, 2.62, 3.06]}, "guest_Voronoi_volume_A3": 9.4, "largest_move_of_the_host_A": 0.32, "guest_Bader_charge_e": -2.35, "guest_Hirshfeld_moment_muB": 0.0}, "PBEsol": {"guest_Hirshfeld_moment_muB": 0.0}, "RPBE": {"guest_Hirshfeld_moment_muB": 0.0}}], "at_the_interface": [{"form": "interstitial, 0.5 Å from the plane", "such_places_per_nm2": 0.73, "r²SCAN": {"nearest_site_of_the_clean_cell_A": 1.34, "guest_to_neighbours_A": {"Si": [1.92, 1.95], "Ti": [2.26, 2.33, 2.33, 2.44, 2.45, 2.77]}, "guest_Voronoi_volume_A3": 9.9, "largest_move_of_the_host_A": 0.61, "guest_Hirshfeld_moment_muB": 0.0, "segregation_energy_eV": -1.21}, "PBEsol": {"guest_Hirshfeld_moment_muB": 0.0}, "RPBE": {"guest_Hirshfeld_moment_muB": 0.0}}, {"form": "interstitial, 0.6 Å from the plane", "such_places_per_nm2": 0.73, "r²SCAN": {"nearest_site_of_the_clean_cell_A": 1.44, "guest_to_neighbours_A": {"Si": [1.91, 1.92], "Ti": [2.3, 2.33, 2.35, 2.37, 2.53, 2.69]}, "guest_Voronoi_volume_A3": 9.8, "largest_move_of_the_host_A": 0.49, "guest_Bader_charge_e": -2.45, "guest_Hirshfeld_moment_muB": 0.0, "segregation_energy_eV": -1.1}}, {"form": "interstitial, 0.3 Å from the plane", "such_places_per_nm2": 0.73, "r²SCAN": {"nearest_site_of_the_clean_cell_A": 1.49, "guest_to_neighbours_A": {"Si": [1.92, 1.96], "Ti": [2.14, 2.26, 2.33, 2.39, 2.46]}, "guest_Voronoi_volume_A3": 9.7, "largest_move_of_the_host_A": 0.43, "guest_Hirshfeld_moment_muB": 0.0, "segregation_energy_eV": -1.06}}, {"form": "interstitial, 2.1 Å from the plane", "such_places_per_nm2": 0.73, "r²SCAN": {"nearest_site_of_the_clean_cell_A": 1.75, "guest_to_neighbours_A": {"Si": [2.04, 2.04, 2.04, 2.06], "Ti": [2.41, 2.42, 2.54, 2.66]}, "guest_Voronoi_volume_A3": 9.4, "largest_move_of_the_host_A": 0.34, "guest_Bader_charge_e": -2.28, "guest_Hirshfeld_moment_muB": 0.0, "segregation_energy_eV": -0.8}}, {"form": "interstitial, 0.4 Å from the plane", "such_places_per_nm2": 0.73, "r²SCAN": {"nearest_site_of_the_clean_cell_A": 1.57, "guest_to_neighbours_A": {"Si": [1.92, 1.95], "Ti": [2.15, 2.27, 2.38, 2.39, 2.4]}, "guest_Voronoi_volume_A3": 9.7, "largest_move_of_the_host_A": 0.35, "guest_Bader_charge_e": -2.43, "guest_Hirshfeld_moment_muB": 0.0, "segregation_energy_eV": -0.8}}, {"form": "interstitial, 0.3 Å from the plane", "such_places_per_nm2": 0.73, "r²SCAN": {"nearest_site_of_the_clean_cell_A": 1.34, "guest_to_neighbours_A": {"Si": [1.95, 1.96], "Ti": [2.17, 2.24, 2.26, 2.36, 2.61]}, "guest_Voronoi_volume_A3": 9.9, "largest_move_of_the_host_A": 0.74, "guest_Hirshfeld_moment_muB": 0.0, "segregation_energy_eV": -0.69}}], "lowest_form": {"segregation_energy_eV": {"r²SCAN": -1.21, "PBEsol": -1.16, "RPBE": -1.14}, "agreement": "The methods agree on the sign. In r²SCAN, PBEsol and RPBE the interface binds the guest. They span 0.07 eV, or 6% of the largest."}, "cohesion": {"method": "The cell is parted between its two materials by 13 Å of vacuum, with a dipole correction, and relaxed. The change in the work of separation is the guest's energy on the faces less that in its lowest form at the interface (Rice and Wang's measure), so a positive one strengthens it and a negative one embrittles it. This is ideal brittle parting, with no plasticity, and it matters only as far as the guest gathers there. r²SCAN relaxed 9 of the potential's forms on the faces. The two materials stay joined at the cell's second interface.", "lab_check": "This sort missed its lab check, of the sign of a guest's effect on adhesion. With the guest in the lowest form that counted on either face, r²SCAN (in some cases r²SCAN+rVV10) had the right sign in 12 of 13 cases where it lowers a measured adhesion, and in 6 of 11 where it raises one (3 of 11 before we found values on oxides' faces unsound, and stopped counting them). With the guest kept on the wire's face those were 9 of 13 and 9 of 11. Most of the measurements are loose, and a bare face can be far more reactive than a real one.", "doubts": ["Some of these results are doubtful; see the notes after them."], "with_the_guest_on_the_face_of_the_wire": {"form": "added, 0.8 Å beneath the outermost plane of the face of TiSi2", "r²SCAN": {"guest_to_neighbours_A": {"Si": [2.08, 2.08, 2.14, 2.14], "Ti": [2.43, 2.44, 2.74, 2.74]}, "guest_Voronoi_volume_A3": 10.6, "largest_move_of_the_host_A": 0.93, "guest_Bader_charge_e": -1.81, "guest_Hirshfeld_moment_muB": 0.0, "change_in_work_function_eV": 0.24, "segregation_energy_eV": -1.12}, "PBEsol": {"guest_Hirshfeld_moment_muB": 0.0}, "RPBE": {"guest_Hirshfeld_moment_muB": 0.0}, "change_in_work_of_separation_eV_per_guest": {"r²SCAN": 0.09, "PBEsol": 0.33, "RPBE": 0.11}, "at_this_coverage": {"r²SCAN": {"J_m2": 0.01, "percent_of_the_clean_work": 0.3}}, "agreement": "The methods agree on the sign. In r²SCAN, PBEsol and RPBE it raises the work of separation of the interface. They span 0.24 eV, or 73% of the largest."}, "with_the_guest_on_the_face_of_the_other_material": {"form": "added, 1.4 Å beyond the outermost plane of the face of TiN", "r²SCAN": {"guest_to_neighbours_A": {"Ti": [2.13, 2.13, 2.13]}, "largest_move_of_the_host_A": 0.04, "guest_Bader_charge_e": -1.34, "guest_Hirshfeld_moment_muB": 0.13, "change_in_work_function_eV": 0.12, "segregation_energy_eV": 0.1}, "PBEsol": {"guest_Hirshfeld_moment_muB": 0.03}, "RPBE": {"guest_Hirshfeld_moment_muB": 0.06}, "change_in_work_of_separation_eV_per_guest": {"r²SCAN": 1.3, "PBEsol": 1.29, "RPBE": 1.13}, "at_this_coverage": {"r²SCAN": {"J_m2": 0.15, "percent_of_the_clean_work": 3.8}}, "agreement": "The methods agree on the sign. In r²SCAN, PBEsol and RPBE it raises the work of this parting, which isn't the easiest. They span 0.17 eV, or 13% of the largest."}, "notes_on_the_results": {"doubts": ["In r²SCAN, PBEsol and RPBE, on the faces, the cell without the guest is magnetic, and the guest can change its moments.", "The clean TiSi2 parts more easily within itself, so this isn't where the joint would break, and its own atoms may also gain by staying on the other face."]}}, "structure": {"about": "The lowest form at the interface, relaxed in r²SCAN, in Å, from the guest outwards. The interface is normal to z.", "cell": [[11.873, 4.132, 0.0], [2.315, 12.397, 0.0], [-0.488, -0.307, 22.745]], "atoms": "B 0.00 0.00 0.00; Si -1.64 0.79 -0.60; Si 1.39 -0.94 -0.99; Ti 1.41 -0.80 1.58; Ti -1.49 -0.59 1.68; Ti 1.17 1.88 -0.74; Ti 0.11 1.76 1.68; Ti -1.11 -2.06 -0.72; Ti -0.11 -0.10 -2.76; N -0.09 -1.55 2.84; N 1.52 0.85 2.84; N -1.36 1.07 2.89; Si 3.54 0.45 -0.54; Ti -0.24 -3.26 1.68; Si -1.49 3.32 -0.55; Si -3.49 -1.11 -0.53; Ti -2.70 2.04 1.70; Si -0.17 2.63 -2.75; Si 1.17 -3.59 -0.50; Ti 3.04 1.64 1.66; Si 2.35 1.21 -2.83; Si -2.51 1.28 -2.82; Si -0.01 -2.87 -2.82; Si -2.47 -1.54 -2.78; Ti 0.02 0.12 4.08; Si 2.40 -1.58 -2.98; Ti 3.53 -2.21 -0.75; N 2.79 -1.75 2.86; N -3.00 -1.28 2.89; Ti -3.85 1.99 -0.74; N 0.28 3.47 2.85; Ti -3.09 -2.89 1.64; Ti 2.68 -3.43 1.73; Ti 4.29 -1.00 1.71; Ti -4.43 -0.32 1.71; Si 3.47 3.24 -0.52; Ti 1.84 4.16 1.69; Ti -1.05 4.44 1.68; Si 0.79 4.84 -0.49; Ti -1.60 -2.26 4.08; Si -1.23 -4.75 -0.63; Ti 1.29 -2.47 4.09; Ti 2.90 -0.08 4.07; Ti -2.86 0.36 4.10; Ti 1.63 2.53 4.08; Ti -1.24 2.76 4.09; Si -0.04 1.27 -4.94; Si -0.10 -1.51 -4.91; N -1.72 -3.94 2.85; N 1.17 -4.12 2.91; N -4.23 1.32 2.89; N 4.38 0.65 2.90; Ti 2.22 3.99 -2.68; Si -3.70 -3.78 -0.64; N -2.61 3.72 2.82; N 3.17 3.25 2.91; Ti 4.69 -0.13 -2.79; Ti -2.46 -0.14 -4.91; Ti 2.30 -0.12 -5.00; Ti -2.49 3.99 -2.88; Ti -4.85 -0.15 -2.70; Ti 2.29 -4.28 -2.77; N 1.39 -0.80 5.36; N -1.48 -0.59 5.37; N 0.14 1.80 5.35; Ti -2.45 -4.26 -2.83; Si 4.59 2.59 -2.76; Si 2.23 2.61 -4.92; Si -0.11 5.41 -2.79; Si -2.52 2.59 -4.98; Ti -1.80 -5.66 1.65; Si -2.41 -2.87 -4.94; Si 4.70 -2.87 -2.89; Si -4.77 -2.89 -2.77; Si 2.33 -2.95 -4.98; N -0.22 -3.20 5.38; Ti 5.89 2.04 -0.68; Si -0.14 -5.66 -2.75; Si -4.96 2.64 -2.84; Ti -0.11 3.98 -4.93; Ti 4.64 3.98 1.68; N 3.01 1.58 5.36; N -2.74 2.04 5.37; Ti -0.33 -4.86 4.12; Ti -4.46 -2.04 4.12; Ti 4.19 -2.68 4.07; Ti -4.11 2.98 4.08; N -4.55 -3.69 2.87; Ti -0.07 -4.29 -4.92; Ti 4.52 2.31 4.12; Ti 0.39 5.14 4.09; N 4.07 -4.37 2.86; N 1.88 5.85 2.89; Ti -5.98 -2.78 1.82; Ti -0.10 -1.54 6.67; Ti 1.52 0.86 6.63; Ti 3.37 5.94 -0.66; Ti -1.36 1.09 6.64; N -3.09 -2.98 5.39; N 2.67 -3.41 5.38; N 4.28 -1.02 5.36; N -4.35 -0.35 5.39; Si 4.71 1.28 -4.95; Ti -3.21 -4.64 4.09; Si -4.81 1.23 -4.90; Si 4.65 -1.50 -4.98; N 1.75 4.20 5.36; N -1.13 4.42 5.36; Si -4.88 -1.52 -4.90; Si -1.23 -0.79 -7.04; Ti 3.26 4.92 4.12; Si 1.04 0.55 -7.11; Ti -4.68 -5.32 1.67; N 6.01 3.04 2.91; Ti 2.78 -1.76 6.62; Ti -2.98 -1.30 6.65; Ti -3.77 -6.39 -0.75; Ti -1.29 1.92 -7.09; Ti 1.12 -2.20 -7.04; Ti 0.24 3.48 6.62; Si 5.81 4.72 -0.49; Si 2.31 5.36 -4.89; Si 4.66 5.38 -2.73; Ti 3.39 6.62 1.83; N -3.32 -6.30 2.87; Si -6.06 -4.87 -0.49; Ti 4.65 3.99 -4.91; N 0.01 0.13 7.86; Si 1.13 3.30 -7.10; Si -2.47 -5.66 -4.95; Ti -1.71 -3.91 6.69; N 4.76 5.65 2.91; Ti 1.15 -4.14 6.68; Si -3.71 0.50 -7.03; N -1.83 -5.58 5.38; Ti 4.40 0.65 6.63; Si 3.53 -0.80 -7.12; Si -4.87 -5.66 -2.87; Si -1.28 -3.61 -7.04; Ti -4.23 1.32 6.68; Ti 3.14 3.26 6.62; Ti -2.62 3.70 6.67; Ti -4.82 -4.24 -4.96; Ti 3.46 1.92 -7.10; N 4.65 3.99 5.38; Ti -3.64 -2.21 -7.06; N 2.89 -0.08 7.83; N 1.27 -2.45 7.88; N -2.86 0.38 7.86; N 1.65 2.54 7.82; N -1.21 2.73 7.85; N -1.60 -2.27 7.93; N -5.97 -2.76 5.38; Si -1.32 4.65 -7.06; Ti -6.08 -4.43 4.10; Si -3.64 3.31 -7.07; Si 3.48 -3.58 -7.08; Si 1.16 -4.98 -7.04; Ti 6.13 4.72 4.12; Ti -4.60 -3.70 6.65; N -4.70 -5.37 5.37; Ti 4.06 -4.35 6.66; Ti -5.85 -1.08 6.67; Ti 6.24 6.33 1.65; Ti 1.86 5.88 6.64; Si 3.40 4.64 -7.06; N -6.18 -6.10 2.82; N 3.38 6.60 5.39; Ti -1.52 -0.60 9.03; Ti 0.22 1.77 9.04; Ti 1.41 -0.75 9.09; N 4.17 -2.70 7.83; N -0.35 -4.85 7.92; N -4.50 -2.03 7.89; Si 1.18 -0.86 -9.19; N 4.49 2.33 7.83; Ti 1.08 6.02 -7.05; Si -3.59 -4.96 -7.06; Si -1.32 0.53 -9.25; N 0.34 5.14 7.87; N -4.12 2.98 7.92; Ti -4.82 -7.04 4.06; Si 4.58 6.70 -4.90; Ti -1.27 -2.19 -9.14; Si 5.74 7.56 -0.50; Ti 1.07 1.92 -9.32; Ti -2.69 2.05 9.07; Ti 3.01 1.59 9.06; N -3.21 -4.65 7.87; Ti -0.17 -3.19 9.18; Ti 4.88 7.34 4.13; Ti -3.32 -6.32 6.66; Si 5.88 3.30 -7.08; N 3.28 4.93 7.85; Si -4.78 -7.00 -4.97; Si -1.27 3.33 -9.22; Si 1.14 -3.62 -9.13; Si -6.08 -7.76 -0.91; Si 3.45 0.53 -9.27; Si -3.60 -0.84 -9.22; Ti 4.27 -1.04 8.92; Ti 4.76 5.66 6.68; Ti 2.66 -3.38 9.02; Si -6.06 -3.58 -7.11; Ti -3.64 1.89 -9.13; Ti 1.76 4.23 8.92; Ti -4.32 -0.36 9.07; Ti -3.17 -3.00 9.08; Ti 3.52 -2.21 -9.25; Ti -1.12 4.33 9.11; Ti -6.35 -7.77 1.56; Si 1.01 4.66 -9.24; Si 3.51 3.32 -9.25; N 6.27 6.38 5.39; Si -1.19 -4.97 -9.14; Si -3.63 -3.63 -9.21; Ti -1.85 -5.63 9.08; N -6.10 -4.41 7.86; Ti -6.20 -6.09 6.63; Ti 4.62 3.94 9.09; Ti 5.82 6.04 -7.02; N 6.14 4.72 7.91; Ti 5.89 1.92 -9.31; Ti -6.07 -2.72 9.05; Ti -6.00 -6.32 -7.09; Ti 0.04 -0.16 -11.29; N -6.31 -7.76 5.36; Si 1.82 0.86 11.23; Si 0.01 -2.83 -11.11; Si -0.86 2.37 11.25; Ti -4.72 -5.29 9.10; Ti 3.45 6.04 -9.23; Si 1.88 -1.95 11.26; N -4.81 -7.01 7.91; Ti 3.37 6.58 9.04; Ti -3.62 -6.35 -9.16; Si -2.81 -1.73 11.27; Si -3.14 0.86 11.29; Si 5.78 4.69 -9.16; Ti 7.00 8.12 -4.97; N 4.87 7.32 7.89; Si -5.93 -4.95 -9.25; Ti 2.21 3.86 -11.33; Ti -2.58 3.93 -11.27; Si 4.13 2.35 11.26; Ti -2.28 -4.22 -11.25; Ti 2.32 -4.28 -11.27; Ti 4.74 -0.03 -11.33; Ti -4.95 -0.18 -11.25; Si 4.17 -3.18 11.24; Si -0.09 5.54 -11.36; Si -5.00 -3.36 11.23; Ti 6.22 6.38 9.18; Si 1.83 6.32 11.24; Si 4.17 5.18 11.26; Si 5.82 7.43 -9.13; Si -6.04 -7.74 -9.17; Ti -6.30 -7.71 9.08; Si -4.86 -5.83 -11.35; Si 6.97 6.68 -11.09"}, "notes_on_the_results": {"doubts": ["In r²SCAN, at the interface, the final single point has forces of up to 0.46 eV/Å, so the form may lie somewhat lower.", "In r²SCAN, PBEsol and RPBE, at the interface, the cell without the guest is magnetic, which may be an artefact."]}, "run_times": ["relaxations with the learned potential PET-MAD, which propose the guest's sites, 4 runs (96 to 259 atoms): 104 to 748 s each on 16 vCPUs (AMD EPYC).", "r²SCAN relaxation, 2 runs (96 to 97 atoms): 71 to 91 s each on 8 vCPUs (AMD EPYC).", "r²SCAN single point, with a search for lower electronic states, in the DFT code, 2 runs (96 to 97 atoms): 318 to 448 s each on 8 vCPUs (AMD EPYC, Intel Xeon).", "PBEsol stresses of the perfect crystal, for its lattice, in the DFT code (6 atoms): 76 s on 16 vCPUs (AMD EPYC).", "PBEsol single point, with a search for lower electronic states, in the DFT code, 2 runs (96 to 97 atoms): 155 to 182 s each on 8 vCPUs (AMD EPYC).", "RPBE stresses of the perfect crystal, for its lattice, in the DFT code (6 atoms): 59 s on 16 vCPUs (AMD EPYC).", "RPBE single point, with a search for lower electronic states, in the DFT code, 2 runs (96 to 97 atoms): 148 to 215 s each on 8 vCPUs (AMD EPYC).", "r²SCAN relaxation, 2 runs (259 atoms): 18 to 73 s each on one H200.", "r²SCAN relaxation, 8 runs (259 to 260 atoms): 389 to 1,649 s each on 16 vCPUs (AMD EPYC, Intel Xeon).", "r²SCAN relaxation, 13 runs (259 to 260 atoms): 23 to 226 s each on one H100.", "r²SCAN single point, with a search for lower electronic states, in the DFT code, 2 runs (259 atoms): 107 to 141 s each on one H200.", "r²SCAN single point, with a search for lower electronic states, in the DFT code, 8 runs (260 atoms): 100 to 133 s each on one H100.", "r²SCAN single point, with a search for lower electronic states, in the DFT code (260 atoms): 3,213 s on 32 vCPUs (AMD EPYC).", "PBEsol single point, with a search for lower electronic states, in the DFT code, 4 runs (260 atoms): 91 to 201 s each on one H100.", "PBEsol single point, with a search for lower electronic states, in the DFT code, 2 runs (259 atoms): 117 to 216 s each on one H200.", "RPBE single point, with a search for lower electronic states, in the DFT code, 4 runs (260 atoms): 57 to 166 s each on one H100.", "RPBE single point, with a search for lower electronic states, in the DFT code, 2 runs (259 atoms): 80 to 159 s each on one H200."]}